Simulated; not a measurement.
{"series": "on α-cristobalite SiO₂(101) with 4.9 single silanols per nm²: first SiL₄ binds at O–H and loses L as HL; and in this step NH₃ replaces the grafted group's L with NH₂, releasing HL", "what_changes": "the ligand L", "about": "These values are gathered from the members' own records, and the series may have further members that aren't given here. A pair of members is compared in the methods that have both. The methods disagree on it if two put it in opposite orders, each by more than any stated margin, and it's otherwise too close to tell if one is within that margin. Signs are counted likewise. A percentage is null where the mean size is within the margin. Agreement between methods doesn't show that they're right.", "quantities": [{"quantity": "the barrier from the lowest earlier minimum on the surface to the saddle, in eV", "methods_and_checks": [{"for": ["I", "NMe₂"], "about": "Plane-wave PAW DFT on slabs in VASP 6.6.1, with no zero-point terms. A learned potential proposed the structures, r²SCAN+rVV10 converged them, and any other method is a single point on those. This sort of step missed our check against measurements. Against 4 measured apparent activation energies, of silanes with silica's OH and of water with Al–CH₃, with zero-point terms added, r²SCAN+rVV10 was off by 0.27 eV on average (31% of their mean size), and too low in 2. On the same structures the error was 0.26 eV (30%) in HSE06-D3(BJ), 0.28 eV (33%) in rev-vdW-DF2, 0.48 eV (56%) in RPBE. Of 5 differences over 0.3 eV between those cases, r²SCAN+rVV10 had the right sign in 3, and was off by 0.45 eV (55%) on average. One reference was measured in supercritical CO₂, and one is our slope through two measured rates. No barrier of a metal precursor, or on a nitride, was checked. As a rough test of energies, one molecule's ligand exchanges in r²SCAN+rVV10 released this share of a whole cycle's measured heat, which includes the film's condensation: 72% for Al₂O₃. These checks, and any counts of repeated searches, are from calculations in our DFT code, another code. On our DFT code's structures for 81 cases, VASP's barriers and energies differed from that code's by a mean 0.016 eV in r²SCAN+rVV10 (1.4% of their mean size), by 0.009 eV or less in HSE06-D3(BJ) and RPBE (under 1%), and by 0.031 eV in rev-vdW-DF2 (3%). In the 38 quickest of 64 cases that were repeated whole, r²SCAN+rVV10's values differed by a median 0.013 eV (1%). But three of those searches ended with another path or site, and had values up to fourfold, or 1.5 eV, apart. RPBE has no dispersion term, so can put a state that dispersion binds, as it does a large adsorbed molecule, far too high. The methods' agreement is therefore also counted without it. A value “on a cluster” is a hybrid's on the slab, corrected to the named method on a cluster that is cut from it, and so isn't independent of that hybrid's."}, {"for": ["NCO"], "about": "Plane-wave PAW DFT on slabs in VASP 6.6.1, with no zero-point terms. A learned potential proposed the structures, r²SCAN+rVV10 converged them, and any other method is a single point on those. This sort of step missed our check against measurements. Against 4 measured apparent activation energies, of silanes with silica's OH and of water with Al–CH₃, with zero-point terms added, r²SCAN+rVV10 was off by 0.27 eV on average (31% of their mean size), and too low in 2. On the same structures the error was 0.26 eV (30%) in HSE06-D3(BJ), 0.28 eV (33%) in rev-vdW-DF2, 0.48 eV (56%) in RPBE. Of 5 differences over 0.3 eV between those cases, r²SCAN+rVV10 had the right sign in 3, and was off by 0.45 eV (55%) on average. One reference was measured in supercritical CO₂, and one is our slope through two measured rates. No barrier of a metal precursor, or on a nitride, was checked. As a rough test of energies, one molecule's ligand exchanges in r²SCAN+rVV10 released this share of a whole cycle's measured heat, which includes the film's condensation: 72% for Al₂O₃. These checks, and any counts of repeated searches, are from calculations in our DFT code, another code. On our DFT code's structures for 81 cases, VASP's barriers and energies differed from that code's by a mean 0.016 eV in r²SCAN+rVV10 (1.4% of their mean size), by 0.009 eV or less in HSE06-D3(BJ) and RPBE (under 1%), and by 0.031 eV in rev-vdW-DF2 (3%). In the 38 quickest of 64 cases that were repeated whole, r²SCAN+rVV10's values differed by a median 0.013 eV (1%). But three of those searches ended with another path or site, and had values up to fourfold, or 1.5 eV, apart. RPBE has no dispersion term, so can put a state that dispersion binds, as it does a large adsorbed molecule, far too high. The methods' agreement is therefore also counted without it."}], "members": [{"member": "I", "note": "Its value was withheld."}, {"member": "NCO", "note": "Its own record lists a doubt.", "r²SCAN+rVV10": 1.02, "HSE06-D3(BJ)": 1.07, "rev-vdW-DF2": 1.02, "RPBE": 1.01}, {"member": "NMe₂", "note": "Its own record lists a doubt.", "r²SCAN+rVV10": 1.41, "CCSD(T) on a cluster": 1.5, "HSE06-D3(BJ)": 1.55, "rev-vdW-DF2": 1.39, "RPBE": 1.81, "ωB97M-V on a cluster": 1.49}], "agreement": {"margin": 0.03, "all methods but RPBE and CCSD(T) on a cluster and ωB97M-V on a cluster": {"on_each_member's_sign": {"agree": 2, "disagree": 0}, "on_each_pair's_order": {"agree": 1, "disagree": 0}}, "all methods": {"on_each_member's_sign": {"agree": 2, "disagree": 0}, "on_each_pair's_order": {"agree": 1, "disagree": 0}}, "HSE06-D3(BJ) against r²SCAN+rVV10": {"on_each_member's_sign": {"agree": 2, "disagree": 0}, "on_each_pair's_order": {"agree": 1, "disagree": 0}, "mean_difference": 0.095, "mean_absolute_difference_as_percent_of_the_mean_size": 7.8, "mean_absolute_difference_in_changes_between_members_as_percent_of_their_mean_size": 23.1}, "rev-vdW-DF2 against r²SCAN+rVV10": {"on_each_member's_sign": {"agree": 2, "disagree": 0}, "on_each_pair's_order": {"agree": 1, "disagree": 0}, "mean_difference": -0.01, "mean_absolute_difference_as_percent_of_the_mean_size": 0.8, "mean_absolute_difference_in_changes_between_members_as_percent_of_their_mean_size": 5.1}, "RPBE against r²SCAN+rVV10": {"on_each_member's_sign": {"agree": 2, "disagree": 0}, "on_each_pair's_order": {"agree": 1, "disagree": 0}, "mean_difference": 0.195, "mean_absolute_difference_as_percent_of_the_mean_size": 16.9, "mean_absolute_difference_in_changes_between_members_as_percent_of_their_mean_size": 105.1}}}, {"quantity": "the largest rise on the whole way from the reactants to the products, any desorption included, in eV", "methods_and_checks": [{"for": ["I", "NMe₂"], "about": "Plane-wave PAW DFT on slabs in VASP 6.6.1, with no zero-point terms. A learned potential proposed the structures, r²SCAN+rVV10 converged them, and any other method is a single point on those. This sort of step missed our check against measurements. Against 4 measured apparent activation energies, of silanes with silica's OH and of water with Al–CH₃, with zero-point terms added, r²SCAN+rVV10 was off by 0.27 eV on average (31% of their mean size), and too low in 2. On the same structures the error was 0.26 eV (30%) in HSE06-D3(BJ), 0.28 eV (33%) in rev-vdW-DF2, 0.48 eV (56%) in RPBE. Of 5 differences over 0.3 eV between those cases, r²SCAN+rVV10 had the right sign in 3, and was off by 0.45 eV (55%) on average. One reference was measured in supercritical CO₂, and one is our slope through two measured rates. No barrier of a metal precursor, or on a nitride, was checked. As a rough test of energies, one molecule's ligand exchanges in r²SCAN+rVV10 released this share of a whole cycle's measured heat, which includes the film's condensation: 72% for Al₂O₃. These checks, and any counts of repeated searches, are from calculations in our DFT code, another code. On our DFT code's structures for 81 cases, VASP's barriers and energies differed from that code's by a mean 0.016 eV in r²SCAN+rVV10 (1.4% of their mean size), by 0.009 eV or less in HSE06-D3(BJ) and RPBE (under 1%), and by 0.031 eV in rev-vdW-DF2 (3%). In the 38 quickest of 64 cases that were repeated whole, r²SCAN+rVV10's values differed by a median 0.013 eV (1%). But three of those searches ended with another path or site, and had values up to fourfold, or 1.5 eV, apart. RPBE has no dispersion term, so can put a state that dispersion binds, as it does a large adsorbed molecule, far too high. The methods' agreement is therefore also counted without it. A value “on a cluster” is a hybrid's on the slab, corrected to the named method on a cluster that is cut from it, and so isn't independent of that hybrid's."}, {"for": ["NCO"], "about": "Plane-wave PAW DFT on slabs in VASP 6.6.1, with no zero-point terms. A learned potential proposed the structures, r²SCAN+rVV10 converged them, and any other method is a single point on those. This sort of step missed our check against measurements. Against 4 measured apparent activation energies, of silanes with silica's OH and of water with Al–CH₃, with zero-point terms added, r²SCAN+rVV10 was off by 0.27 eV on average (31% of their mean size), and too low in 2. On the same structures the error was 0.26 eV (30%) in HSE06-D3(BJ), 0.28 eV (33%) in rev-vdW-DF2, 0.48 eV (56%) in RPBE. Of 5 differences over 0.3 eV between those cases, r²SCAN+rVV10 had the right sign in 3, and was off by 0.45 eV (55%) on average. One reference was measured in supercritical CO₂, and one is our slope through two measured rates. No barrier of a metal precursor, or on a nitride, was checked. As a rough test of energies, one molecule's ligand exchanges in r²SCAN+rVV10 released this share of a whole cycle's measured heat, which includes the film's condensation: 72% for Al₂O₃. These checks, and any counts of repeated searches, are from calculations in our DFT code, another code. On our DFT code's structures for 81 cases, VASP's barriers and energies differed from that code's by a mean 0.016 eV in r²SCAN+rVV10 (1.4% of their mean size), by 0.009 eV or less in HSE06-D3(BJ) and RPBE (under 1%), and by 0.031 eV in rev-vdW-DF2 (3%). In the 38 quickest of 64 cases that were repeated whole, r²SCAN+rVV10's values differed by a median 0.013 eV (1%). But three of those searches ended with another path or site, and had values up to fourfold, or 1.5 eV, apart. RPBE has no dispersion term, so can put a state that dispersion binds, as it does a large adsorbed molecule, far too high. The methods' agreement is therefore also counted without it."}], "members": [{"member": "I", "note": "Its value was withheld."}, {"member": "NCO", "note": "Its own record lists a doubt.", "r²SCAN+rVV10": 1.12, "HSE06-D3(BJ)": 1.07, "rev-vdW-DF2": 1.04, "RPBE": 1.01}, {"member": "NMe₂", "note": "Its own record lists a doubt.", "r²SCAN+rVV10": 1.41, "CCSD(T) on a cluster": 1.5, "HSE06-D3(BJ)": 1.55, "rev-vdW-DF2": 1.39, "RPBE": 1.81, "ωB97M-V on a cluster": 1.49}], "agreement": {"margin": 0.03, "all methods but RPBE and CCSD(T) on a cluster and ωB97M-V on a cluster": {"on_each_member's_sign": {"agree": 2, "disagree": 0}, "on_each_pair's_order": {"agree": 1, "disagree": 0}}, "all methods": {"on_each_member's_sign": {"agree": 2, "disagree": 0}, "on_each_pair's_order": {"agree": 1, "disagree": 0}}, "HSE06-D3(BJ) against r²SCAN+rVV10": {"on_each_member's_sign": {"agree": 2, "disagree": 0}, "on_each_pair's_order": {"agree": 1, "disagree": 0}, "mean_difference": 0.045, "mean_absolute_difference_as_percent_of_the_mean_size": 7.5, "mean_absolute_difference_in_changes_between_members_as_percent_of_their_mean_size": 65.5}, "rev-vdW-DF2 against r²SCAN+rVV10": {"on_each_member's_sign": {"agree": 2, "disagree": 0}, "on_each_pair's_order": {"agree": 1, "disagree": 0}, "mean_difference": -0.05, "mean_absolute_difference_as_percent_of_the_mean_size": 4.0, "mean_absolute_difference_in_changes_between_members_as_percent_of_their_mean_size": 20.7}, "RPBE against r²SCAN+rVV10": {"on_each_member's_sign": {"agree": 2, "disagree": 0}, "on_each_pair's_order": {"agree": 1, "disagree": 0}, "mean_difference": 0.145, "mean_absolute_difference_as_percent_of_the_mean_size": 20.2, "mean_absolute_difference_in_changes_between_members_as_percent_of_their_mean_size": 175.9}}}, {"quantity": "the saddle's energy from the gas, in eV", "methods_and_checks": [{"for": ["I", "NMe₂"], "about": "Plane-wave PAW DFT on slabs in VASP 6.6.1, with no zero-point terms. A learned potential proposed the structures, r²SCAN+rVV10 converged them, and any other method is a single point on those. This sort of step missed our check against measurements. Against 4 measured apparent activation energies, of silanes with silica's OH and of water with Al–CH₃, with zero-point terms added, r²SCAN+rVV10 was off by 0.27 eV on average (31% of their mean size), and too low in 2. On the same structures the error was 0.26 eV (30%) in HSE06-D3(BJ), 0.28 eV (33%) in rev-vdW-DF2, 0.48 eV (56%) in RPBE. Of 5 differences over 0.3 eV between those cases, r²SCAN+rVV10 had the right sign in 3, and was off by 0.45 eV (55%) on average. One reference was measured in supercritical CO₂, and one is our slope through two measured rates. No barrier of a metal precursor, or on a nitride, was checked. As a rough test of energies, one molecule's ligand exchanges in r²SCAN+rVV10 released this share of a whole cycle's measured heat, which includes the film's condensation: 72% for Al₂O₃. These checks, and any counts of repeated searches, are from calculations in our DFT code, another code. On our DFT code's structures for 81 cases, VASP's barriers and energies differed from that code's by a mean 0.016 eV in r²SCAN+rVV10 (1.4% of their mean size), by 0.009 eV or less in HSE06-D3(BJ) and RPBE (under 1%), and by 0.031 eV in rev-vdW-DF2 (3%). In the 38 quickest of 64 cases that were repeated whole, r²SCAN+rVV10's values differed by a median 0.013 eV (1%). But three of those searches ended with another path or site, and had values up to fourfold, or 1.5 eV, apart. RPBE has no dispersion term, so can put a state that dispersion binds, as it does a large adsorbed molecule, far too high. The methods' agreement is therefore also counted without it. A value “on a cluster” is a hybrid's on the slab, corrected to the named method on a cluster that is cut from it, and so isn't independent of that hybrid's."}, {"for": ["NCO"], "about": "Plane-wave PAW DFT on slabs in VASP 6.6.1, with no zero-point terms. A learned potential proposed the structures, r²SCAN+rVV10 converged them, and any other method is a single point on those. This sort of step missed our check against measurements. Against 4 measured apparent activation energies, of silanes with silica's OH and of water with Al–CH₃, with zero-point terms added, r²SCAN+rVV10 was off by 0.27 eV on average (31% of their mean size), and too low in 2. On the same structures the error was 0.26 eV (30%) in HSE06-D3(BJ), 0.28 eV (33%) in rev-vdW-DF2, 0.48 eV (56%) in RPBE. Of 5 differences over 0.3 eV between those cases, r²SCAN+rVV10 had the right sign in 3, and was off by 0.45 eV (55%) on average. One reference was measured in supercritical CO₂, and one is our slope through two measured rates. No barrier of a metal precursor, or on a nitride, was checked. As a rough test of energies, one molecule's ligand exchanges in r²SCAN+rVV10 released this share of a whole cycle's measured heat, which includes the film's condensation: 72% for Al₂O₃. These checks, and any counts of repeated searches, are from calculations in our DFT code, another code. On our DFT code's structures for 81 cases, VASP's barriers and energies differed from that code's by a mean 0.016 eV in r²SCAN+rVV10 (1.4% of their mean size), by 0.009 eV or less in HSE06-D3(BJ) and RPBE (under 1%), and by 0.031 eV in rev-vdW-DF2 (3%). In the 38 quickest of 64 cases that were repeated whole, r²SCAN+rVV10's values differed by a median 0.013 eV (1%). But three of those searches ended with another path or site, and had values up to fourfold, or 1.5 eV, apart. RPBE has no dispersion term, so can put a state that dispersion binds, as it does a large adsorbed molecule, far too high. The methods' agreement is therefore also counted without it."}], "members": [{"member": "I", "r²SCAN+rVV10": -0.08, "CCSD(T) on a cluster": -0.04, "HSE06-D3(BJ)": -0.07, "rev-vdW-DF2": -0.04, "RPBE": 0.4, "ωB97M-V on a cluster": -0.09}, {"member": "NCO", "note": "Its own record lists a doubt.", "r²SCAN+rVV10": 0.27, "HSE06-D3(BJ)": 0.36, "rev-vdW-DF2": 0.29, "RPBE": 0.93}, {"member": "NMe₂", "note": "Its own record lists a doubt.", "r²SCAN+rVV10": 0.72, "CCSD(T) on a cluster": 0.9, "HSE06-D3(BJ)": 0.88, "rev-vdW-DF2": 0.73, "RPBE": 1.49, "ωB97M-V on a cluster": 0.89}], "agreement": {"margin": 0.03, "all methods but CCSD(T) on a cluster and RPBE and ωB97M-V on a cluster": {"on_each_member's_sign": {"agree": 3, "disagree": 0}, "on_each_pair's_order": {"agree": 3, "disagree": 0}}, "all methods": {"on_each_member's_sign": {"agree": 2, "disagree": 1}, "on_each_pair's_order": {"agree": 3, "disagree": 0}}, "HSE06-D3(BJ) against r²SCAN+rVV10": {"on_each_member's_sign": {"agree": 3, "disagree": 0}, "on_each_pair's_order": {"agree": 3, "disagree": 0}, "mean_difference": 0.0867, "mean_absolute_difference_as_percent_of_the_mean_size": 24.3, "mean_absolute_difference_in_changes_between_members_as_percent_of_their_mean_size": 18.8}, "rev-vdW-DF2 against r²SCAN+rVV10": {"on_each_member's_sign": {"agree": 3, "disagree": 0}, "on_each_pair's_order": {"agree": 3, "disagree": 0}, "mean_difference": 0.0233, "mean_absolute_difference_as_percent_of_the_mean_size": 6.5, "mean_absolute_difference_in_changes_between_members_as_percent_of_their_mean_size": 3.7}, "RPBE against r²SCAN+rVV10": {"on_each_member's_sign": {"agree": 2, "disagree": 1}, "on_each_pair's_order": {"agree": 3, "disagree": 0}, "mean_difference": 0.637, "mean_absolute_difference_as_percent_of_the_mean_size": 178.5, "mean_absolute_difference_in_changes_between_members_as_percent_of_their_mean_size": 36.2}, "CCSD(T) on a cluster against r²SCAN+rVV10": {"on_each_member's_sign": {"agree": 2, "disagree": 0}, "on_each_pair's_order": {"agree": 1, "disagree": 0}, "mean_difference": 0.11, "mean_absolute_difference_as_percent_of_the_mean_size": 27.5, "mean_absolute_difference_in_changes_between_members_as_percent_of_their_mean_size": 17.5}, "ωB97M-V on a cluster against r²SCAN+rVV10": {"on_each_member's_sign": {"agree": 2, "disagree": 0}, "on_each_pair's_order": {"agree": 1, "disagree": 0}, "mean_difference": 0.08, "mean_absolute_difference_as_percent_of_the_mean_size": 22.5, "mean_absolute_difference_in_changes_between_members_as_percent_of_their_mean_size": 22.5}}}, {"quantity": "the adsorption energy, in eV", "methods_and_checks": [{"for": ["I", "NMe₂"], "about": "Plane-wave PAW DFT on slabs in VASP 6.6.1, with no zero-point terms. A learned potential proposed the structures, r²SCAN+rVV10 converged them, and any other method is a single point on those. This sort of step missed our check against measurements. Against 4 measured apparent activation energies, of silanes with silica's OH and of water with Al–CH₃, with zero-point terms added, r²SCAN+rVV10 was off by 0.27 eV on average (31% of their mean size), and too low in 2. On the same structures the error was 0.26 eV (30%) in HSE06-D3(BJ), 0.28 eV (33%) in rev-vdW-DF2, 0.48 eV (56%) in RPBE. Of 5 differences over 0.3 eV between those cases, r²SCAN+rVV10 had the right sign in 3, and was off by 0.45 eV (55%) on average. One reference was measured in supercritical CO₂, and one is our slope through two measured rates. No barrier of a metal precursor, or on a nitride, was checked. As a rough test of energies, one molecule's ligand exchanges in r²SCAN+rVV10 released this share of a whole cycle's measured heat, which includes the film's condensation: 72% for Al₂O₃. These checks, and any counts of repeated searches, are from calculations in our DFT code, another code. On our DFT code's structures for 81 cases, VASP's barriers and energies differed from that code's by a mean 0.016 eV in r²SCAN+rVV10 (1.4% of their mean size), by 0.009 eV or less in HSE06-D3(BJ) and RPBE (under 1%), and by 0.031 eV in rev-vdW-DF2 (3%). In the 38 quickest of 64 cases that were repeated whole, r²SCAN+rVV10's values differed by a median 0.013 eV (1%). But three of those searches ended with another path or site, and had values up to fourfold, or 1.5 eV, apart. RPBE has no dispersion term, so can put a state that dispersion binds, as it does a large adsorbed molecule, far too high. The methods' agreement is therefore also counted without it. A value “on a cluster” is a hybrid's on the slab, corrected to the named method on a cluster that is cut from it, and so isn't independent of that hybrid's."}, {"for": ["NCO"], "about": "Plane-wave PAW DFT on slabs in VASP 6.6.1, with no zero-point terms. A learned potential proposed the structures, r²SCAN+rVV10 converged them, and any other method is a single point on those. This sort of step missed our check against measurements. Against 4 measured apparent activation energies, of silanes with silica's OH and of water with Al–CH₃, with zero-point terms added, r²SCAN+rVV10 was off by 0.27 eV on average (31% of their mean size), and too low in 2. On the same structures the error was 0.26 eV (30%) in HSE06-D3(BJ), 0.28 eV (33%) in rev-vdW-DF2, 0.48 eV (56%) in RPBE. Of 5 differences over 0.3 eV between those cases, r²SCAN+rVV10 had the right sign in 3, and was off by 0.45 eV (55%) on average. One reference was measured in supercritical CO₂, and one is our slope through two measured rates. No barrier of a metal precursor, or on a nitride, was checked. As a rough test of energies, one molecule's ligand exchanges in r²SCAN+rVV10 released this share of a whole cycle's measured heat, which includes the film's condensation: 72% for Al₂O₃. These checks, and any counts of repeated searches, are from calculations in our DFT code, another code. On our DFT code's structures for 81 cases, VASP's barriers and energies differed from that code's by a mean 0.016 eV in r²SCAN+rVV10 (1.4% of their mean size), by 0.009 eV or less in HSE06-D3(BJ) and RPBE (under 1%), and by 0.031 eV in rev-vdW-DF2 (3%). In the 38 quickest of 64 cases that were repeated whole, r²SCAN+rVV10's values differed by a median 0.013 eV (1%). But three of those searches ended with another path or site, and had values up to fourfold, or 1.5 eV, apart. RPBE has no dispersion term, so can put a state that dispersion binds, as it does a large adsorbed molecule, far too high. The methods' agreement is therefore also counted without it."}], "members": [{"member": "I", "r²SCAN+rVV10": -0.75, "CCSD(T) on a cluster": -0.65, "HSE06-D3(BJ)": -0.74, "rev-vdW-DF2": -0.71, "RPBE": -0.18, "ωB97M-V on a cluster": -0.69}, {"member": "NCO", "note": "Its own record lists a doubt.", "r²SCAN+rVV10": -0.74, "HSE06-D3(BJ)": -0.72, "rev-vdW-DF2": -0.72, "RPBE": -0.08}, {"member": "NMe₂", "note": "Its own record lists a doubt.", "r²SCAN+rVV10": -0.69, "CCSD(T) on a cluster": -0.59, "HSE06-D3(BJ)": -0.66, "rev-vdW-DF2": -0.65, "RPBE": -0.31, "ωB97M-V on a cluster": -0.6}], "agreement": {"margin": 0.03, "all methods but CCSD(T) on a cluster and RPBE and ωB97M-V on a cluster": {"on_each_member's_sign": {"agree": 3, "disagree": 0}, "on_each_pair's_order": {"agree": 2, "disagree": 0, "too_close_to_tell": 1}}, "all methods": {"on_each_member's_sign": {"agree": 3, "disagree": 0}, "on_each_pair's_order": {"agree": 0, "disagree": 2, "too_close_to_tell": 1}}, "HSE06-D3(BJ) against r²SCAN+rVV10": {"on_each_member's_sign": {"agree": 3, "disagree": 0}, "on_each_pair's_order": {"agree": 2, "disagree": 0, "too_close_to_tell": 1}, "mean_difference": 0.02, "mean_absolute_difference_as_percent_of_the_mean_size": 2.8, "mean_absolute_difference_in_changes_between_members_as_percent_of_their_mean_size": 33.3}, "rev-vdW-DF2 against r²SCAN+rVV10": {"on_each_member's_sign": {"agree": 3, "disagree": 0}, "on_each_pair's_order": {"agree": 2, "disagree": 0, "too_close_to_tell": 1}, "mean_difference": 0.0333, "mean_absolute_difference_as_percent_of_the_mean_size": 4.6, "mean_absolute_difference_in_changes_between_members_as_percent_of_their_mean_size": 33.3}, "RPBE against r²SCAN+rVV10": {"on_each_member's_sign": {"agree": 3, "disagree": 0}, "on_each_pair's_order": {"agree": 0, "disagree": 2, "too_close_to_tell": 1}, "mean_difference": 0.537, "mean_absolute_difference_as_percent_of_the_mean_size": 73.9, "mean_absolute_difference_in_changes_between_members_as_percent_of_their_mean_size": 466.7}, "CCSD(T) on a cluster against r²SCAN+rVV10": {"on_each_member's_sign": {"agree": 2, "disagree": 0}, "on_each_pair's_order": {"agree": 1, "disagree": 0}, "mean_difference": 0.1, "mean_absolute_difference_as_percent_of_the_mean_size": 13.9, "mean_absolute_difference_in_changes_between_members_as_percent_of_their_mean_size": 0.0}, "ωB97M-V on a cluster against r²SCAN+rVV10": {"on_each_member's_sign": {"agree": 2, "disagree": 0}, "on_each_pair's_order": {"agree": 1, "disagree": 0}, "mean_difference": 0.075, "mean_absolute_difference_as_percent_of_the_mean_size": 10.4, "mean_absolute_difference_in_changes_between_members_as_percent_of_their_mean_size": 50.0}}}, {"quantity": "the reaction energy, in eV", "methods_and_checks": [{"for": ["I", "NMe₂"], "about": "Plane-wave PAW DFT on slabs in VASP 6.6.1, with no zero-point terms. A learned potential proposed the structures, r²SCAN+rVV10 converged them, and any other method is a single point on those. This sort of step missed our check against measurements. Against 4 measured apparent activation energies, of silanes with silica's OH and of water with Al–CH₃, with zero-point terms added, r²SCAN+rVV10 was off by 0.27 eV on average (31% of their mean size), and too low in 2. On the same structures the error was 0.26 eV (30%) in HSE06-D3(BJ), 0.28 eV (33%) in rev-vdW-DF2, 0.48 eV (56%) in RPBE. Of 5 differences over 0.3 eV between those cases, r²SCAN+rVV10 had the right sign in 3, and was off by 0.45 eV (55%) on average. One reference was measured in supercritical CO₂, and one is our slope through two measured rates. No barrier of a metal precursor, or on a nitride, was checked. As a rough test of energies, one molecule's ligand exchanges in r²SCAN+rVV10 released this share of a whole cycle's measured heat, which includes the film's condensation: 72% for Al₂O₃. These checks, and any counts of repeated searches, are from calculations in our DFT code, another code. On our DFT code's structures for 81 cases, VASP's barriers and energies differed from that code's by a mean 0.016 eV in r²SCAN+rVV10 (1.4% of their mean size), by 0.009 eV or less in HSE06-D3(BJ) and RPBE (under 1%), and by 0.031 eV in rev-vdW-DF2 (3%). In the 38 quickest of 64 cases that were repeated whole, r²SCAN+rVV10's values differed by a median 0.013 eV (1%). But three of those searches ended with another path or site, and had values up to fourfold, or 1.5 eV, apart. RPBE has no dispersion term, so can put a state that dispersion binds, as it does a large adsorbed molecule, far too high. The methods' agreement is therefore also counted without it. A value “on a cluster” is a hybrid's on the slab, corrected to the named method on a cluster that is cut from it, and so isn't independent of that hybrid's."}, {"for": ["NCO"], "about": "Plane-wave PAW DFT on slabs in VASP 6.6.1, with no zero-point terms. A learned potential proposed the structures, r²SCAN+rVV10 converged them, and any other method is a single point on those. This sort of step missed our check against measurements. Against 4 measured apparent activation energies, of silanes with silica's OH and of water with Al–CH₃, with zero-point terms added, r²SCAN+rVV10 was off by 0.27 eV on average (31% of their mean size), and too low in 2. On the same structures the error was 0.26 eV (30%) in HSE06-D3(BJ), 0.28 eV (33%) in rev-vdW-DF2, 0.48 eV (56%) in RPBE. Of 5 differences over 0.3 eV between those cases, r²SCAN+rVV10 had the right sign in 3, and was off by 0.45 eV (55%) on average. One reference was measured in supercritical CO₂, and one is our slope through two measured rates. No barrier of a metal precursor, or on a nitride, was checked. As a rough test of energies, one molecule's ligand exchanges in r²SCAN+rVV10 released this share of a whole cycle's measured heat, which includes the film's condensation: 72% for Al₂O₃. These checks, and any counts of repeated searches, are from calculations in our DFT code, another code. On our DFT code's structures for 81 cases, VASP's barriers and energies differed from that code's by a mean 0.016 eV in r²SCAN+rVV10 (1.4% of their mean size), by 0.009 eV or less in HSE06-D3(BJ) and RPBE (under 1%), and by 0.031 eV in rev-vdW-DF2 (3%). In the 38 quickest of 64 cases that were repeated whole, r²SCAN+rVV10's values differed by a median 0.013 eV (1%). But three of those searches ended with another path or site, and had values up to fourfold, or 1.5 eV, apart. RPBE has no dispersion term, so can put a state that dispersion binds, as it does a large adsorbed molecule, far too high. The methods' agreement is therefore also counted without it."}], "members": [{"member": "I", "r²SCAN+rVV10": -0.19, "HSE06-D3(BJ)": -0.04, "rev-vdW-DF2": -0.11, "RPBE": -0.1}, {"member": "NCO", "note": "Its own record lists a doubt.", "r²SCAN+rVV10": 0.1, "HSE06-D3(BJ)": 0.12, "rev-vdW-DF2": 0.05, "RPBE": 0.03}, {"member": "NMe₂", "note": "Its own record lists a doubt.", "r²SCAN+rVV10": -0.15, "HSE06-D3(BJ)": -0.16, "rev-vdW-DF2": -0.12, "RPBE": -0.59}], "agreement": {"margin": 0.03, "all methods but RPBE": {"on_each_member's_sign": {"agree": 3, "disagree": 0}, "on_each_pair's_order": {"agree": 2, "disagree": 1}}, "all methods": {"on_each_member's_sign": {"agree": 2, "disagree": 0, "too_close_to_tell": 1}, "on_each_pair's_order": {"agree": 2, "disagree": 1}}, "HSE06-D3(BJ) against r²SCAN+rVV10": {"on_each_member's_sign": {"agree": 3, "disagree": 0}, "on_each_pair's_order": {"agree": 2, "disagree": 1}, "mean_difference": 0.0533, "mean_absolute_difference_as_percent_of_the_mean_size": 40.9, "mean_absolute_difference_in_changes_between_members_as_percent_of_their_mean_size": 55.2}, "rev-vdW-DF2 against r²SCAN+rVV10": {"on_each_member's_sign": {"agree": 3, "disagree": 0}, "on_each_pair's_order": {"agree": 2, "disagree": 0, "too_close_to_tell": 1}, "mean_difference": 0.02, "mean_absolute_difference_as_percent_of_the_mean_size": 36.4, "mean_absolute_difference_in_changes_between_members_as_percent_of_their_mean_size": 44.8}, "RPBE against r²SCAN+rVV10": {"on_each_member's_sign": {"agree": 2, "disagree": 0, "too_close_to_tell": 1}, "on_each_pair's_order": {"agree": 2, "disagree": 1}, "mean_difference": -0.14, "mean_absolute_difference_as_percent_of_the_mean_size": 136.4, "mean_absolute_difference_in_changes_between_members_as_percent_of_their_mean_size": 182.8}}}]}